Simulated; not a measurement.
{"formula": "ZnGaON", "space_group": "Pca2_1", "property": "point defect", "of": {"defect": "O vacancy"}, "method": {"name": "HSE06 supercell at one k-point, with the atoms held where r²SCAN left them after a search in PBEsol, and corrected for its size", "program": "VASP 6.6.1, with our DFT code for the band gap and the permittivities, and pydefect 0.10.1 for the correction", "known_error": "Seven anion vacancies' levels were 0.5 eV from measured ones on average."}, "notes": ["Charges from +2 to 0 were calculated, in a supercell of 64 atoms whose images lie 10.0 Å apart. There, at one mean-value k-point, away from Γ, VASP relaxed seven defect structures with PBEsol, and then, with r²SCAN, the best at each charge that the defect held. A relaxation stops, often at its first step in the second functional, once it is predicted to gain under 4 meV more in the first or 8 meV in the second, and that gain is counted. One that runs out of steps may have up to 50 meV left. The size correction (after Kumagai and Oba) uses a static permittivity of 9.0 to 10.6 by axis.", "The remaining notes are on the crystal's structure and ground state.", "The gap of an oxide of Zn, Cd, In or tetravalent Sn in r²SCAN is often half the real one."], "caution": "Some of these results are doubtful; see the notes after them.", "structure": {"cell": {"a": 5.561, "b": 6.41, "c": 5.206}, "sites": [["Zn", "4a", 0.0792, 0.1336, 0], ["Ga", "4a", 0.0876, 0.6168, 0.0008], ["O", "4a", 0.0735, 0.1325, 0.3904], ["N", "4a", 0.0905, 0.6184, 0.3694]], "relaxed_in": "r²SCAN", "starting_structure": "a calculated one from the Open Quantum Materials Database"}, "values": {"host_band_gap_eV": 2.68, "stable_charges": [2, 0], "further_charges_may_be_stable": true, "transition_levels": [{"charges": "+2/0", "above_valence_band_eV": 1.32, "below_conduction_band_eV": 1.36}]}, "ground_state": {"method": "r²SCAN", "program": "our DFT code", "energy_above_hull_meV_per_atom": 10, "magnetic_order": "none"}, "notes_on_the_results": {"notes": ["VASP then ran HSE06 on three of the defect's structures and on the perfect cell, with the atoms held. Those are the states that were stable in r²SCAN or might become so, and the hybrid hasn't tested any other charge. The valence-band top is the perfect cell's highest level, moved by r²SCAN's step from its k-point to the true top, and the gap of 2.7 eV is HSE06's by our DFT code.", "As the Fermi level rises through the gap, the defect's charge goes from +2 to 0. (+2/0) lies 1.32 eV above the valence-band top and 1.36 eV below the conduction-band bottom. It takes more than one electron at once (negative U), and there the charge +1 lies 0.14 eV higher. No negative state was found to be stable in the gap.", "Counting from the valence-band top, the study from r²SCAN's energies, in the same gap, has (+2/0) at 1.21 eV.", "At a charge of +2, its nearest Ga (at first 1.93 Å away) moves about 0.35 Å outwards, and its 3 nearest Zn (at first 1.99 to 2.03 Å away) move about 0.35 Å outwards. At a charge of 0, its nearest Ga (at first 1.93 Å away) moves about 0.1 Å inwards, and its 3 nearest Zn (at first 1.99 to 2.03 Å away) move about 0.2 Å inwards.", "No run was made at a negative charge, since the search stops where PBEsol shows no level of the defect's own for more electrons, so such a state isn't ruled out.", "HSE06 often makes so wide a gap too narrow, by a few tenths of an eV or, in the widest, by over 2 eV, so levels may lie further from one edge or both than is given, and one just inside the true gap may be missed.", "The remaining notes are on the crystal's structure and ground state.", "The crystal lies 10 meV per atom above another structure of this formula, one from our own calculations in space group P3m1."]}, "run_times": {"this_property": ["Our DFT code, r²SCAN single point (16 atoms, 48 k-points): 11 s on 4 vCPUs (AMD EPYC).", "Our DFT code, HSE06 single point (16 atoms, 54 k-points): 50 s on 16 vCPUs (AMD EPYC).", "Our DFT code, r²SCAN single point with band energies (16 atoms, 108 k-points, bands at 4 k-points): 19 s on 4 vCPUs (AMD EPYC).", "Our DFT code, r²SCAN DFPT Γ-point phonons, permittivity and Born charges with their ground state (16 atoms, 96 k-points, further k-points of its own for the field's response): 70 s on 16 vCPUs (AMD EPYC).", "pydefect, finite-size charge corrections, 8 runs: 2 to 3 s each on 4 vCPUs (AMD EPYC), summing to 18 s.", "Its runs, timed or not, include those on the perfect crystal, and the semilocal search for the defect's structures."]}}